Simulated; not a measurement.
{"series": "A free film of monoclinic (P2₁/c) HfO2 with (-111) faces, 6 layers of cations thick, at its crystal's own lattice, with both faces ended alike, doped with 1 × (1 La for Hf and 1 interstitial H) in the cell", "what_changes": "the ending", "about": "These values are gathered from the members' own records, and the series may have further members that aren't given here. A pair of members is compared in the methods that have both. The methods disagree on it if two put it in opposite orders, each by more than any stated margin, and it's otherwise too close to tell if one is within that margin. Signs are counted likewise. A percentage is null where the mean size is within the margin. Agreement between methods doesn't show that they're right.", "quantities": [{"quantity": "the segregation energy from the middle to the top layer, in eV for each atom of the first-named dopant", "methods_and_checks": ["Single points, in VASP unless another code is named, on r²SCAN+rVV10 structures that the learned potential PET-MAD searched, at 0 K with static nuclei. One-shot HSE06 is HSE06's energy and levels on r²SCAN+rVV10's orbitals, without self-consistency. Each member is in the lowest form that was found to keep its phase and its dopants' depth, and their sites in those needn't be alike. r²SCAN+rVV10's segregation energies, against 4 estimated from annealed surfaces (Y in ZrO2 and Al2O3, Ca in MgO and Mg in Al2O3): 143% off on average (our mark is 50%), and 3 are too large in size; 4 of 4 have the right sign. This missed our marks. Their trends across dopants, and the solution energies, are unchecked. A search with twice the effort, from another seed, found a lower form, by over 0.05 eV a cell, in 3 of 35 of the dopants' depths that keep their phase. The largest gain was 1.05 eV a cell, or 70% of their mean solution energy."], "members": [{"member": "bare", "r²SCAN+rVV10": -2.943, "r²SCAN": -2.95, "PBEsol": -2.661, "LDA": -2.7, "one-shot HSE06": -2.975}, {"member": "2 × (H2O taken up) on each face", "r²SCAN+rVV10": -1.696, "r²SCAN": -1.746, "PBEsol": -1.544, "LDA": -1.509, "one-shot HSE06": -1.757}], "agreement": {"margin": 0.03, "all methods": {"on_each_member's_sign": {"agree": 2, "disagree": 0}, "on_each_pair's_order": {"agree": 1, "disagree": 0}}, "r²SCAN against r²SCAN+rVV10": {"on_each_member's_sign": {"agree": 2, "disagree": 0}, "on_each_pair's_order": {"agree": 1, "disagree": 0}, "mean_difference": -0.0285, "mean_absolute_difference_as_percent_of_the_mean_size": 1.2, "mean_absolute_difference_in_changes_between_members_as_percent_of_their_mean_size": 3.4}, "PBEsol against r²SCAN+rVV10": {"on_each_member's_sign": {"agree": 2, "disagree": 0}, "on_each_pair's_order": {"agree": 1, "disagree": 0}, "mean_difference": 0.217, "mean_absolute_difference_as_percent_of_the_mean_size": 9.4, "mean_absolute_difference_in_changes_between_members_as_percent_of_their_mean_size": 10.4}, "LDA against r²SCAN+rVV10": {"on_each_member's_sign": {"agree": 2, "disagree": 0}, "on_each_pair's_order": {"agree": 1, "disagree": 0}, "mean_difference": 0.215, "mean_absolute_difference_as_percent_of_the_mean_size": 9.3, "mean_absolute_difference_in_changes_between_members_as_percent_of_their_mean_size": 4.5}, "one-shot HSE06 against r²SCAN+rVV10": {"on_each_member's_sign": {"agree": 2, "disagree": 0}, "on_each_pair's_order": {"agree": 1, "disagree": 0}, "mean_difference": -0.0465, "mean_absolute_difference_as_percent_of_the_mean_size": 2.0, "mean_absolute_difference_in_changes_between_members_as_percent_of_their_mean_size": 2.3}}}, {"quantity": "the segregation energy from the middle to the second layer, in eV for each atom of the first-named dopant", "methods_and_checks": ["Single points, in VASP unless another code is named, on r²SCAN+rVV10 structures that the learned potential PET-MAD searched, at 0 K with static nuclei. One-shot HSE06 is HSE06's energy and levels on r²SCAN+rVV10's orbitals, without self-consistency. Each member is in the lowest form that was found to keep its phase and its dopants' depth, and their sites in those needn't be alike. r²SCAN+rVV10's segregation energies, against 4 estimated from annealed surfaces (Y in ZrO2 and Al2O3, Ca in MgO and Mg in Al2O3): 143% off on average (our mark is 50%), and 3 are too large in size; 4 of 4 have the right sign. This missed our marks. Their trends across dopants, and the solution energies, are unchecked. A search with twice the effort, from another seed, found a lower form, by over 0.05 eV a cell, in 3 of 35 of the dopants' depths that keep their phase. The largest gain was 1.05 eV a cell, or 70% of their mean solution energy."], "members": [{"member": "bare", "r²SCAN+rVV10": -0.09, "r²SCAN": -0.098, "PBEsol": -0.085, "LDA": -0.084, "one-shot HSE06": -0.111}, {"member": "2 × (H2O taken up) on each face", "r²SCAN+rVV10": -0.011, "r²SCAN": -0.046, "PBEsol": -0.102, "LDA": -0.156, "one-shot HSE06": -0.113}], "agreement": {"margin": 0.03, "all methods": {"on_each_member's_sign": {"agree": 1, "disagree": 0, "too_close_to_tell": 1}, "on_each_pair's_order": {"agree": 0, "disagree": 1}}, "r²SCAN against r²SCAN+rVV10": {"on_each_member's_sign": {"agree": 1, "disagree": 0, "too_close_to_tell": 1}, "on_each_pair's_order": {"agree": 1, "disagree": 0}, "mean_difference": -0.0215, "mean_absolute_difference_as_percent_of_the_mean_size": 42.6, "mean_absolute_difference_in_changes_between_members_as_percent_of_their_mean_size": 34.2}, "PBEsol against r²SCAN+rVV10": {"on_each_member's_sign": {"agree": 1, "disagree": 0, "too_close_to_tell": 1}, "on_each_pair's_order": {"agree": 0, "disagree": 0, "too_close_to_tell": 1}, "mean_difference": -0.043, "mean_absolute_difference_as_percent_of_the_mean_size": 95.0, "mean_absolute_difference_in_changes_between_members_as_percent_of_their_mean_size": 121.5}, "LDA against r²SCAN+rVV10": {"on_each_member's_sign": {"agree": 1, "disagree": 0, "too_close_to_tell": 1}, "on_each_pair's_order": {"agree": 0, "disagree": 1}, "mean_difference": -0.0695, "mean_absolute_difference_as_percent_of_the_mean_size": 149.5, "mean_absolute_difference_in_changes_between_members_as_percent_of_their_mean_size": 191.1}, "one-shot HSE06 against r²SCAN+rVV10": {"on_each_member's_sign": {"agree": 1, "disagree": 0, "too_close_to_tell": 1}, "on_each_pair's_order": {"agree": 0, "disagree": 0, "too_close_to_tell": 1}, "mean_difference": -0.0615, "mean_absolute_difference_as_percent_of_the_mean_size": 121.8, "mean_absolute_difference_in_changes_between_members_as_percent_of_their_mean_size": 102.5}}}, {"quantity": "the segregation energy from the second to the top layer, in eV for each atom of the first-named dopant", "methods_and_checks": ["Single points, in VASP unless another code is named, on r²SCAN+rVV10 structures that the learned potential PET-MAD searched, at 0 K with static nuclei. One-shot HSE06 is HSE06's energy and levels on r²SCAN+rVV10's orbitals, without self-consistency. Each member is in the lowest form that was found to keep its phase and its dopants' depth, and their sites in those needn't be alike. r²SCAN+rVV10's segregation energies, against 4 estimated from annealed surfaces (Y in ZrO2 and Al2O3, Ca in MgO and Mg in Al2O3): 143% off on average (our mark is 50%), and 3 are too large in size; 4 of 4 have the right sign. This missed our marks. Their trends across dopants, and the solution energies, are unchecked. A search with twice the effort, from another seed, found a lower form, by over 0.05 eV a cell, in 3 of 35 of the dopants' depths that keep their phase. The largest gain was 1.05 eV a cell, or 70% of their mean solution energy."], "members": [{"member": "bare", "r²SCAN+rVV10": -2.854, "r²SCAN": -2.853, "PBEsol": -2.576, "LDA": -2.616, "one-shot HSE06": -2.863}, {"member": "2 × (H2O taken up) on each face", "r²SCAN+rVV10": -1.686, "r²SCAN": -1.7, "PBEsol": -1.443, "LDA": -1.353, "one-shot HSE06": -1.644}], "agreement": {"margin": 0.03, "all methods": {"on_each_member's_sign": {"agree": 2, "disagree": 0}, "on_each_pair's_order": {"agree": 1, "disagree": 0}}, "r²SCAN against r²SCAN+rVV10": {"on_each_member's_sign": {"agree": 2, "disagree": 0}, "on_each_pair's_order": {"agree": 1, "disagree": 0}, "mean_difference": -0.0065, "mean_absolute_difference_as_percent_of_the_mean_size": 0.3, "mean_absolute_difference_in_changes_between_members_as_percent_of_their_mean_size": 1.3}, "PBEsol against r²SCAN+rVV10": {"on_each_member's_sign": {"agree": 2, "disagree": 0}, "on_each_pair's_order": {"agree": 1, "disagree": 0}, "mean_difference": 0.26, "mean_absolute_difference_as_percent_of_the_mean_size": 11.5, "mean_absolute_difference_in_changes_between_members_as_percent_of_their_mean_size": 3.0}, "LDA against r²SCAN+rVV10": {"on_each_member's_sign": {"agree": 2, "disagree": 0}, "on_each_pair's_order": {"agree": 1, "disagree": 0}, "mean_difference": 0.285, "mean_absolute_difference_as_percent_of_the_mean_size": 12.6, "mean_absolute_difference_in_changes_between_members_as_percent_of_their_mean_size": 8.1}, "one-shot HSE06 against r²SCAN+rVV10": {"on_each_member's_sign": {"agree": 2, "disagree": 0}, "on_each_pair's_order": {"agree": 1, "disagree": 0}, "mean_difference": 0.0165, "mean_absolute_difference_as_percent_of_the_mean_size": 1.1, "mean_absolute_difference_in_changes_between_members_as_percent_of_their_mean_size": 4.4}}}, {"quantity": "the solution energy in the middle, against the dopants' and the host's own compounds and free H2O at 0 K, in eV for each atom of the first-named dopant", "methods_and_checks": ["Single points, in VASP unless another code is named, on r²SCAN+rVV10 structures that the learned potential PET-MAD searched, at 0 K with static nuclei. One-shot HSE06 is HSE06's energy and levels on r²SCAN+rVV10's orbitals, without self-consistency. Each member is in the lowest form that was found to keep its phase and its dopants' depth, and their sites in those needn't be alike. r²SCAN+rVV10's segregation energies, against 4 estimated from annealed surfaces (Y in ZrO2 and Al2O3, Ca in MgO and Mg in Al2O3): 143% off on average (our mark is 50%), and 3 are too large in size; 4 of 4 have the right sign. This missed our marks. Their trends across dopants, and the solution energies, are unchecked. A search with twice the effort, from another seed, found a lower form, by over 0.05 eV a cell, in 3 of 35 of the dopants' depths that keep their phase. The largest gain was 1.05 eV a cell, or 70% of their mean solution energy."], "members": [{"member": "bare", "r²SCAN+rVV10": 0.984, "r²SCAN": 1.089, "PBEsol": 0.896, "LDA": 0.63, "one-shot HSE06": 1.153}, {"member": "2 × (H2O taken up) on each face", "r²SCAN+rVV10": 0.978, "r²SCAN": 1.088, "PBEsol": 0.901, "LDA": 0.654, "one-shot HSE06": 1.165}], "agreement": {"margin": 0.03, "all methods": {"on_each_member's_sign": {"agree": 2, "disagree": 0}, "on_each_pair's_order": {"agree": 0, "disagree": 0, "too_close_to_tell": 1}}, "r²SCAN against r²SCAN+rVV10": {"on_each_member's_sign": {"agree": 2, "disagree": 0}, "on_each_pair's_order": {"agree": 0, "disagree": 0, "too_close_to_tell": 1}, "mean_difference": 0.108, "mean_absolute_difference_as_percent_of_the_mean_size": 11.0, "mean_absolute_difference_in_changes_between_members_as_percent_of_their_mean_size": null}, "PBEsol against r²SCAN+rVV10": {"on_each_member's_sign": {"agree": 2, "disagree": 0}, "on_each_pair's_order": {"agree": 0, "disagree": 0, "too_close_to_tell": 1}, "mean_difference": -0.0825, "mean_absolute_difference_as_percent_of_the_mean_size": 8.4, "mean_absolute_difference_in_changes_between_members_as_percent_of_their_mean_size": null}, "LDA against r²SCAN+rVV10": {"on_each_member's_sign": {"agree": 2, "disagree": 0}, "on_each_pair's_order": {"agree": 0, "disagree": 0, "too_close_to_tell": 1}, "mean_difference": -0.339, "mean_absolute_difference_as_percent_of_the_mean_size": 34.6, "mean_absolute_difference_in_changes_between_members_as_percent_of_their_mean_size": null}, "one-shot HSE06 against r²SCAN+rVV10": {"on_each_member's_sign": {"agree": 2, "disagree": 0}, "on_each_pair's_order": {"agree": 0, "disagree": 0, "too_close_to_tell": 1}, "mean_difference": 0.178, "mean_absolute_difference_as_percent_of_the_mean_size": 18.1, "mean_absolute_difference_in_changes_between_members_as_percent_of_their_mean_size": null}}}, {"quantity": "the solution energy in the top layer, against the dopants' and the host's own compounds and free H2O at 0 K, in eV for each atom of the first-named dopant", "methods_and_checks": ["Single points, in VASP unless another code is named, on r²SCAN+rVV10 structures that the learned potential PET-MAD searched, at 0 K with static nuclei. One-shot HSE06 is HSE06's energy and levels on r²SCAN+rVV10's orbitals, without self-consistency. Each member is in the lowest form that was found to keep its phase and its dopants' depth, and their sites in those needn't be alike. r²SCAN+rVV10's segregation energies, against 4 estimated from annealed surfaces (Y in ZrO2 and Al2O3, Ca in MgO and Mg in Al2O3): 143% off on average (our mark is 50%), and 3 are too large in size; 4 of 4 have the right sign. This missed our marks. Their trends across dopants, and the solution energies, are unchecked. A search with twice the effort, from another seed, found a lower form, by over 0.05 eV a cell, in 3 of 35 of the dopants' depths that keep their phase. The largest gain was 1.05 eV a cell, or 70% of their mean solution energy."], "members": [{"member": "bare", "r²SCAN+rVV10": -1.959, "r²SCAN": -1.861, "PBEsol": -1.766, "LDA": -2.07, "one-shot HSE06": -1.822}, {"member": "2 × (H2O taken up) on each face", "r²SCAN+rVV10": -0.718, "r²SCAN": -0.658, "PBEsol": -0.643, "LDA": -0.855, "one-shot HSE06": -0.592}], "agreement": {"margin": 0.03, "all methods": {"on_each_member's_sign": {"agree": 2, "disagree": 0}, "on_each_pair's_order": {"agree": 1, "disagree": 0}}, "r²SCAN against r²SCAN+rVV10": {"on_each_member's_sign": {"agree": 2, "disagree": 0}, "on_each_pair's_order": {"agree": 1, "disagree": 0}, "mean_difference": 0.079, "mean_absolute_difference_as_percent_of_the_mean_size": 5.9, "mean_absolute_difference_in_changes_between_members_as_percent_of_their_mean_size": 3.1}, "PBEsol against r²SCAN+rVV10": {"on_each_member's_sign": {"agree": 2, "disagree": 0}, "on_each_pair's_order": {"agree": 1, "disagree": 0}, "mean_difference": 0.134, "mean_absolute_difference_as_percent_of_the_mean_size": 10.0, "mean_absolute_difference_in_changes_between_members_as_percent_of_their_mean_size": 9.5}, "LDA against r²SCAN+rVV10": {"on_each_member's_sign": {"agree": 2, "disagree": 0}, "on_each_pair's_order": {"agree": 1, "disagree": 0}, "mean_difference": -0.124, "mean_absolute_difference_as_percent_of_the_mean_size": 9.3, "mean_absolute_difference_in_changes_between_members_as_percent_of_their_mean_size": 2.1}, "one-shot HSE06 against r²SCAN+rVV10": {"on_each_member's_sign": {"agree": 2, "disagree": 0}, "on_each_pair's_order": {"agree": 1, "disagree": 0}, "mean_difference": 0.132, "mean_absolute_difference_as_percent_of_the_mean_size": 9.8, "mean_absolute_difference_in_changes_between_members_as_percent_of_their_mean_size": 0.9}}}, {"quantity": "the change in the top's vacuum level over the bottom's, with the dopants in the top layer, in eV", "methods_and_checks": [{"for": ["bare"], "about": "Single points, in VASP unless another code is named, on r²SCAN+rVV10 structures that the learned potential PET-MAD searched, at 0 K with static nuclei. One-shot HSE06 is HSE06's energy and levels on r²SCAN+rVV10's orbitals, without self-consistency. Each member is in the lowest form that was found to keep its phase and its dopants' depth, and their sites in those needn't be alike. It hasn't been checked against measurements. A search with twice the effort, from another seed, found a lower form, by over 0.05 eV a cell, in 3 of 35 of the dopants' depths that keep their phase. The largest gain was 1.05 eV a cell, or 70% of their mean solution energy. A doped film often has several nearly tied forms, and which is lowest can change the vacuum's step by 1 eV, or as much as its whole size."}, {"for": ["2 × (H2O taken up) on each face"], "about": "Single points, in VASP unless another code is named, on r²SCAN+rVV10 structures that the learned potential PET-MAD searched, at 0 K with static nuclei. One-shot HSE06 is HSE06's energy and levels on r²SCAN+rVV10's orbitals, without self-consistency. Each member is in the lowest form that was found to keep its phase and its dopants' depth, and their sites in those needn't be alike. It hasn't been checked against measurements. A search with twice the effort, from another seed, found a lower form, by over 0.05 eV a cell, in 3 of 35 of the dopants' depths that keep their phase. The largest gain was 1.05 eV a cell, or 70% of their mean solution energy. With hydrogen on the faces, the levels depend on which of several nearly tied arrangements is lowest. In 33 of our first 94 watered films with several forms, those within 0.1 eV of each other differed by over 0.5 eV in the vacuum's step, and by up to 1.9 eV, or 30% of an ionisation energy. A doped film often has several nearly tied forms, and which is lowest can change the vacuum's step by 1 eV, or as much as its whole size."}], "members": [{"member": "bare", "r²SCAN+rVV10": -1.39, "r²SCAN": -1.39, "PBEsol": -1.35, "LDA": -1.37}, {"member": "2 × (H2O taken up) on each face", "r²SCAN+rVV10": -0.2, "r²SCAN": -0.2, "PBEsol": -0.18, "LDA": -0.18}], "agreement": {"margin": 0.05, "all methods": {"on_each_member's_sign": {"agree": 2, "disagree": 0}, "on_each_pair's_order": {"agree": 1, "disagree": 0}}, "r²SCAN against r²SCAN+rVV10": {"on_each_member's_sign": {"agree": 2, "disagree": 0}, "on_each_pair's_order": {"agree": 1, "disagree": 0}, "mean_difference": 0.0, "mean_absolute_difference_as_percent_of_the_mean_size": 0.0, "mean_absolute_difference_in_changes_between_members_as_percent_of_their_mean_size": 0.0}, "PBEsol against r²SCAN+rVV10": {"on_each_member's_sign": {"agree": 2, "disagree": 0}, "on_each_pair's_order": {"agree": 1, "disagree": 0}, "mean_difference": 0.03, "mean_absolute_difference_as_percent_of_the_mean_size": 3.8, "mean_absolute_difference_in_changes_between_members_as_percent_of_their_mean_size": 1.7}, "LDA against r²SCAN+rVV10": {"on_each_member's_sign": {"agree": 2, "disagree": 0}, "on_each_pair's_order": {"agree": 1, "disagree": 0}, "mean_difference": 0.02, "mean_absolute_difference_as_percent_of_the_mean_size": 2.5, "mean_absolute_difference_in_changes_between_members_as_percent_of_their_mean_size": 0.0}}}]}